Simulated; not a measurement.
{"formula": "Y2ScIn3Se6", "space_group": "C2/m", "property": "Seebeck coefficient against doping and temperature", "of": {"carriers": "holes"}, "method": {"name": "Boltzmann equation at a constant relaxation time, on r²SCAN's bands with spin–orbit coupling and without rVV10", "program": "The DFT code and BoltzTraP2 26.3.1", "known_error": "In our tests on 18 doped crystals with gaps under 1 eV in r²SCAN, it missed 76 measured coefficients by 24 μV/K in the median, and nine in ten by under 100."}, "notes": ["BoltzTraP2 interpolated the bands from 538 k-points that symmetry leaves distinct, and misses further points near the edges by about 1 meV.", "Each mass is that of one parabolic band with as many holes and the same conductivity or Seebeck coefficient. Those are of the holes alone, and count the undoped crystal's own among them.", "The values without an axis are for grains of all orientations side by side. In so low a symmetry the axes are the conductivity's principal ones, which are found anew at each doping and temperature.", "While one sign of carrier conducts, the coefficient depends on how the relaxation time changes with energy, and not on its length. The second set of values has scattering in proportion to the density of states, which in doped crystals missed measurements by more, nearly always falling short, and sometimes had the wrong sign.", "The highest power factor is sought among the dopings of 10¹⁷ to 10²¹ per cm³ that give the coefficient the carriers' own sign, and leave the Fermi level within 0.5 eV of the gap.", "Doping only moves the Fermi level in the static crystal's bands, which is crude at 10²¹ per cm³. Phonon drag and polarons are left out, and whether the crystal can be so doped or so heated isn't calculated."], "caution": "Some of these results are doubtful; see the notes after them.", "values": {"net_doping_per_cm3": [1e+18, 1e+19, 1e+20, 1e+21], "seebeck_coefficient_microvolt_per_K": {"300 K": [318, 140, 39, null], "600 K": [404, 219, 76, null], "900 K": [277, 263, 111, null]}, "seebeck_coefficient_with_scattering_by_density_of_states_microvolt_per_K": {"300 K": [267, 99, 17, null], "600 K": [353, 168, 37, null], "900 K": [327, 212, 59, null]}, "seebeck_coefficient_by_axis_microvolt_per_K": {"best conducting": {"300 K": [317, 139, 37, null], "600 K": [406, 217, 74, null], "900 K": [373, 266, 107, null]}, "second": {"300 K": [319, 141, 41, null], "600 K": [400, 222, 80, null], "900 K": [162, 259, 115, null]}, "third": {"300 K": [319, 141, 41, null], "600 K": [401, 222, 80, null], "900 K": [175, 260, 115, null]}}, "conductivity_over_relaxation_time_1e18_per_ohm_m_s": {"300 K": [0.12, 1.2, 9.7, null], "600 K": [0.12, 1.1, 9.4, null], "900 K": [0.29, 1.1, 9.1, null]}, "conductivity_over_relaxation_time_by_axis_1e18_per_ohm_m_s": {"best conducting": {"300 K": [0.22, 2.1, 17, null], "600 K": [0.2, 2.0, 16, null], "900 K": [0.47, 1.9, 16, null]}, "second": {"300 K": [0.075, 0.73, 6.2, null], "600 K": [0.072, 0.69, 6.1, null], "900 K": [0.21, 0.69, 5.9, null]}, "third": {"300 K": [0.073, 0.71, 6.1, null], "600 K": [0.07, 0.67, 6.0, null], "900 K": [0.2, 0.67, 5.8, null]}}, "undoped_seebeck_coefficient_microvolt_per_K": {"600 K": 331, "900 K": 236}, "undoped_seebeck_coefficient_with_scattering_by_density_of_states_microvolt_per_K": {"600 K": 528, "900 K": 346}, "undoped_seebeck_coefficient_by_axis_microvolt_per_K": {"best conducting": {"600 K": 567, "900 K": 387}, "second": {"600 K": 81, "900 K": 76}, "third": {"600 K": 118, "900 K": 93}}, "undoped_conductivity_over_relaxation_time_1e18_per_ohm_m_s": {"600 K": 0.017, "900 K": 0.24}, "undoped_conductivity_over_relaxation_time_by_axis_1e18_per_ohm_m_s": {"best conducting": {"600 K": 0.025, "900 K": 0.36}, "second": {"600 K": 0.013, "900 K": 0.18}, "third": {"600 K": 0.012, "900 K": 0.18}}, "undoped_carriers_of_each_sign_per_cm3": {"600 K": 1.2e+17, "900 K": 1.9e+18}, "fermi_level_below_the_valence_band_top_eV": {"300 K": [-0.03, 0.05, 0.27, null], "600 K": [-0.12, 0.02, 0.26, null], "900 K": [-0.16, -0.03, 0.24, null]}, "conductivity_mass_in_electron_masses": {"300 K": [0.23, 0.24, 0.29, null], "600 K": [0.25, 0.25, 0.3, null], "900 K": [0.27, 0.27, 0.31, null]}, "seebeck_mass_in_electron_masses": {"300 K": [0.25, 0.26, 0.28, null], "600 K": [0.26, 0.26, 0.28, null], "900 K": [0.27, 0.27, 0.29, null]}, "highest_power_factor_over_relaxation_time_1e10_W_per_m_K2_s": {"300 K": 2.3, "600 K": 6.3, "900 K": 11}, "doping_at_that_power_factor_per_cm3": {"300 K": 1e+19, "600 K": 3e+19, "900 K": 7e+19}, "seebeck_coefficient_at_that_power_factor_microvolt_per_K": {"300 K": 137, "600 K": 135, "900 K": 135}, "gap_of_these_bands_eV": 0.66}, "structure": {"cell": {"a": 7, "b": 12.108, "c": 7.991, "beta": 106.92}, "sites": [["Y", "4g", 0, 0.3336, 0], ["Sc", "2a", 0, 0, 0], ["In", "2d", 0, 0.5, 0.5], ["In", "4h", 0, 0.1699, 0.5], ["Se", "4i", 0.251, 0, 0.7898], ["Se", "8j", 0.2286, 0.1601, 0.2053]], "relaxed_in": "r²SCAN+rVV10", "starting_structure": "a calculated one from the Alexandria database"}, "ground_state": {"method": "r²SCAN+rVV10", "program": "dft", "energy_above_hull_meV_per_atom": 39, "magnetic_order": "none"}, "notes_on_the_results": {"notes": ["The undoped crystal's own electrons and holes change the coefficient by 10 μV/K or more up to 10¹⁸ per cm³ at 900 K, and the second set's often at heavier doping and lower temperature too. Those values hang on the gap, and on giving electrons and holes the same relaxation time. r²SCAN usually makes a gap too narrow. HSE06 gives these bands a gap of 0.95 eV.", "The bands have a gap of 0.66 eV, against a gap of 0.67 eV without spin–orbit coupling.", "Within 0.3 eV of their top, the valence bands have maxima at the zone-boundary point k = (0, 0, 0.5) (one valley). Here k is in the reciprocal axes of the conventional cell. Valleys with a barrier of under 15 meV between them count as one.", "The undoped values hang on the gap, and the coefficient above all on the assumption that electrons and holes have the same relaxation time. At 300 K the gap is too wide for the sums to give them.", "A null Seebeck coefficient at one doping is where the Fermi level would lie over 0.5 eV beyond the gap, which wasn't calculated.", "The remaining notes are on the crystal's structure and ground state.", "At its size, the gap in r²SCAN+rVV10 is typically 20 to 40% too narrow, by our tests, and can be under half the real one."]}, "run_times": {"this_property": ["r²SCAN single point, 2 runs (12 atoms): 11 s (30 k-points) and 22 s (108 k-points) on 4 vCPUs (AMD EPYC).", "r²SCAN single point with band energies, 2 runs (12 atoms, 84 k-points): 9 s (bands at 53 k-points) and 19 s (bands at 136 k-points) on 16 vCPUs (AMD EPYC).", "r²SCAN+SOC single point with band energies, 5 runs (12 atoms, 63 k-points): from 29 s (bands at 63 k-points) to 97 s (bands at 133 k-points) on 16 vCPUs, summing to 5.2 min.", "BoltzTraP2, band interpolation and Boltzmann transport (12 atoms, 8 bands, 538 irreducible k-points): 13 s on 4 vCPUs (Intel Xeon).", "BoltzTraP2, band interpolation and search for valleys (12 atoms, 8 bands, 538 irreducible k-points): 11 s on 4 vCPUs (Intel Xeon).", "Together these used 95 vCPU-minutes."]}}